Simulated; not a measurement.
{"material": "amorphous SiO₂/largely crystalline HfO₂ with an oxide layer of 50% Ge and 50% Mo", "family": "dipole layers between amorphous silica and largely crystalline hafnia", "design": {"dopant": "Mo", "codopant": "Ge", "share": 50}, "added_cations_1e14_per_cm2": {"Ge": 3.63, "Mo": 3.63}, "method": "Learned potentials made this structure. NEP89 quenched the two films, and PET-MAD relaxed them, and then, with every mass set to 25 u, melted the middle of the stack at 5000 K, held it at 3200 K for 4.5 ps, cooled it to 1400 K in 9 ps and then to 100 K, and relaxed it. r²SCAN at 500 eV (PAW, Γ point, dipole correction) then relaxed it for up to 12 steps, towards 0.12 eV/Å. Atoms tagged 0 stayed where the potentials put them, and those tagged 2 moved as one body. The undoped stacks' and crystalline oxides' values were calculated beforehand in the DFT code, with the same PAW files. A threshold shift is the vacuum step of a blank, which is the same stack with a layer of HfO₂, less this stack's.", "check_against_measurements": "This method missed its check: for six elements, differences between mean shifts were 0.32 V off, where 0.25 was allowed and predicting no change gives 0.44. That supports a large change's direction, and not its size. The other quantities are unchecked. No measured shift was compared for Ge. No measured shift was compared for Mo.", "limits": "There is no silicon channel, gate metal or fixed charge, and the layer was put at the interface by hand. The potentials have no explicit long-range electrostatics. PET-MAD's energies favour large dipoles more than r²SCAN's do, so it probably exaggerates differences between layers. The slab's free faces can set its gap. The melt's height is fixed by an assumed volume for each oxide, which the added thickness mostly repeats.", "note": "This is one small glass. Its step scatters from glass to glass by 0.6 to 1.2 V, depending on the layer, so only the mean of many is a prediction. A state's shares are as the DFT code divides it among the atoms, and another division would give other shares.", "zero_of_the_shifts": "The blank only adds HfO₂ to HfO₂, which should shift nothing, yet its vacuum step lies 0.26 ± 0.05 V from that of the stack with no layer, for an unknown cause. So the zero of these shifts is unsure by about that much, and those from the blank were mostly more negative than the measured ones.", "threshold_shift_of_all_cells_V": {"mean": -0.362, "standard_error": 0.067, "cells": 127, "mean_from_the_stack_with_no_layer": -0.097}, "r2SCAN": {"vacuum_step_hafnia_less_silica_eV": -1.453, "slab_gap_eV": 2.817, "highest_filled_state_shares": {"O": 0.95, "Si": 0.0, "Hf": 0.05, "Ge": 0.0, "Mo": 0.0}, "lowest_empty_state_shares": {"O": 0.37, "Si": 0.02, "Hf": 0.03, "Ge": 0.01, "Mo": 0.58}, "threshold_shift_V": -0.491, "largest_force_left_eV_per_angstrom": 0.099, "dopants": {"Ge": {"effective_coordination_number": 3.97, "oxygen_bond_angstrom": 1.756, "share_of_its_oxygens_on_Si": 0.53, "share_of_its_oxygens_on_Hf": 0.13}, "Mo": {"effective_coordination_number": 3.97, "oxygen_bond_angstrom": 1.782, "share_of_its_oxygens_on_Si": 0.24, "share_of_its_oxygens_on_Hf": 0.29}}, "Si_O_Si_bridges": 42, "oxygens_on_one_Si": 12, "O_O_bonds": 0}, "structure_from_the_learned_potentials": {"cell_angstrom": [10.5, 10.5, 30.0], "elements": "O O O O O Si Si O Si Si Si Si O O O O O O Si O O O Si O Si Si O Si Si O O O O O O Si O O O O Si O O O O Si Si Si O O O Si Si Si O O O O O O O Si O O O Si O O Si Si O O Hf Hf O Hf Hf O Hf O O O O O Hf O O O O Hf O O Hf Hf Hf Hf Hf O Hf O O Hf Hf O O O O O O O O Hf O O Hf O Hf O O O O O Hf O O Hf O O O O O Hf O O O O Hf O Hf O O O Hf O O O O O Ge Ge Mo Mo O Mo O O O O O O O O Ge O O O O O O Mo O Ge", "tags": "1110001010101101001111000100110001011100111010110101001111011100011100002121211222111211111221211111222121112222222222212111111221222111211212221111111111111111111111111111", "positions_angstrom": [[6.527, 9.783, 12.029], [1.503, 7.677, 10.065], [5.101, 5.54, 17.361], [3.056, 2.138, 5.285], [9.836, 2.84, 7.578], [6.588, 8.017, 8.535], [10.141, 6.864, 13.436], [6.633, 6.939, 7.331], [2.895, 8.217, 9.391], [5.746, 5.693, 6.843], [6.467, 3.239, 11.148], [9.728, 3.36, 6.024], [9.515, 9.728, 10.468], [3.742, 9.599, 19.227], [7.892, 8.933, 8.38], [1.182, 2.347, 12.189], [4.562, 0.267, 6.452], [6.863, 2.815, 7.518], [5.072, 7.162, 11.01], [2.685, 3.644, 10.534], [7.302, 1.954, 11.65], [6.334, 7.33, 9.988], [1.737, 2.535, 6.119], [1.404, 1.349, 7.195], [3.181, 6.99, 6.698], [0.209, 7.008, 9.313], [0.522, 5.616, 8.527], [4.098, 9.515, 7.319], [9.893, 9.766, 12.06], [4.483, 9.548, 14.066], [2.936, 9.624, 8.471], [5.341, 8.984, 8.208], [10.031, 4.957, 6.149], [10.484, 4.143, 10.832], [1.696, 6.51, 6.297], [1.154, 3.03, 10.731], [3.959, 8.286, 10.615], [1.133, 6.276, 13.548], [3.284, 7.019, 8.333], [5.412, 4.876, 8.204], [1.696, 1.061, 12.98], [0.692, 1.911, 9.628], [4.347, 5.725, 10.862], [1.871, 3.975, 6.887], [5.157, 3.601, 12.04], [6.883, 3.196, 5.923], [2.151, 5.14, 14.148], [3.784, 4.368, 11.545], [3.531, 8.483, 6.196], [2.992, 4.639, 12.891], [0.426, 2.668, 5.163], [4.502, 0.683, 14.053], [5.512, 3.273, 8.318], [0.095, 1.511, 8.15], [9.451, 6.614, 10.272], [10.291, 8.266, 8.366], [1.448, 3.876, 14.858], [9.145, 5.728, 12.847], [6.562, 4.777, 5.794], [6.092, 1.092, 13.754], [8.785, 0.216, 12.837], [9.309, 9.465, 8.866], [9.449, 0.382, 8.053], [4.343, 6.039, 6.118], [8.344, 2.953, 5.316], [7.217, 0.656, 12.584], [5.704, 2.771, 9.802], [5.567, 7.314, 12.579], [0.892, 5.282, 6.989], [4.426, 1.811, 6.076], [4.299, 2.592, 7.499], [5.72, 2.302, 5.228], [7.31, 1.721, 24.407], [0.284, 2.814, 20.666], [2.057, 0.578, 24.826], [0.306, 8.132, 20.756], [3.809, 1.728, 24.406], [5.551, 9.347, 21.077], [9.047, 0.201, 19.609], [2.054, 5.831, 24.834], [0.307, 2.981, 22.828], [9.057, 8.271, 24.776], [7.224, 6.553, 19.127], [0.134, 1.419, 19.161], [3.877, 2.732, 20.716], [5.562, 0.577, 24.83], [3.81, 4.151, 19.312], [2.045, 4.058, 21.194], [4.263, 1.566, 18.614], [7.264, 2.67, 20.736], [9.042, 1.579, 21.079], [0.304, 5.506, 23.02], [3.805, 6.981, 24.404], [1.93, 0.182, 19.147], [9.058, 9.639, 23.297], [5.523, 5.444, 19.511], [7.318, 7.914, 20.675], [5.525, 4.1, 21.217], [8.837, 5.207, 19.279], [9.636, 6.607, 17.814], [9.055, 5.829, 24.837], [0.306, 1.724, 24.407], [5.558, 9.642, 23.301], [5.519, 1.52, 20.824], [5.557, 5.833, 24.833], [2.039, 9.388, 21.152], [3.922, 8.066, 16.709], [2.185, 1.604, 20.549], [7.31, 0.256, 23.009], [5.556, 3.019, 24.781], [9.058, 3.016, 24.79], [2.056, 9.645, 23.298], [2.054, 8.272, 24.77], [0.306, 8.232, 22.817], [7.308, 6.978, 24.406], [0.306, 0.259, 23.011], [9.057, 4.388, 23.315], [7.316, 2.979, 22.828], [5.553, 8.274, 24.776], [0.302, 9.383, 19.152], [3.808, 8.233, 22.818], [0.309, 4.367, 19.27], [2.147, 5.31, 19.46], [9.241, 6.836, 20.57], [7.317, 6.619, 16.235], [5.681, 0.06, 19.287], [2.937, 3.274, 16.835], [7.312, 8.228, 22.82], [3.806, 5.505, 23.021], [1.981, 5.994, 17.54], [3.81, 0.259, 23.014], [5.557, 4.393, 23.312], [2.059, 3.019, 24.781], [7.39, 9.334, 19.285], [9.024, 4.099, 21.087], [7.126, 4.071, 19.326], [0.305, 6.98, 24.403], [7.735, 3.683, 14.728], [3.793, 8.134, 20.657], [9.056, 0.572, 24.828], [9.083, 9.368, 21.198], [7.309, 5.505, 23.02], [2.054, 4.392, 23.31], [3.809, 2.981, 22.824], [1.94, 0.901, 17.203], [3.232, 5.885, 15.115], [8.035, 1.163, 15.986], [8.565, 9.186, 16.871], [5.91, 8.813, 13.388], [4.327, 2.203, 16.994], [3.632, 6.415, 16.858], [1.476, 2.265, 16.023], [1.234, 1.154, 14.538], [8.774, 7.386, 16.503], [4.068, 1.368, 15.445], [7.419, 1.342, 19.106], [1.861, 6.86, 20.681], [9.766, 7.188, 14.999], [8.542, 4.1, 17.304], [9.918, 8.255, 12.655], [0.91, 10.305, 12.317], [5.53, 6.859, 20.978], [9.121, 5.152, 11.196], [10.436, 2.554, 16.61], [3.83, 6.724, 19.15], [3.336, 1.053, 12.963], [7.547, 4.444, 10.917], [7.094, 9.024, 14.713], [5.918, 2.958, 16.77], [7.675, 2.993, 16.256], [5.847, 10.342, 17.18], [7.186, 10.108, 16.154]]}, "structure_after_r2SCAN": {"cell_angstrom": [10.5, 10.5, 30.0], "elements": "O O O O O Si Si O Si Si Si Si O O O O O O Si O O O Si O Si Si O Si Si O O O O O O Si O O O O Si O O O O Si Si Si O O O Si Si Si O O O O O O O Si O O O Si O O Si Si O O Hf Hf O Hf Hf O Hf O O O O O Hf O O O O Hf O O Hf Hf Hf Hf Hf O Hf O O Hf Hf O O O O O O O O Hf O O Hf O Hf O O O O O Hf O O Hf O O O O O Hf O O O O Hf O Hf O O O Hf O O O O O Ge Ge Mo Mo O Mo O O O O O O O O Ge O O O O O O Mo O Ge", "tags": "1110001010101101001111000100110001011100111010110101001111011100011100002121211222111211111221211111222121112222222222212111111221222111211212221111111111111111111111111111", "positions_angstrom": [[6.407, 9.728, 12.033], [1.493, 7.661, 10.066], [4.735, 5.467, 17.378], [3.056, 2.138, 5.285], [9.836, 2.84, 7.578], [6.588, 8.017, 8.535], [9.949, 6.815, 13.455], [6.633, 6.939, 7.331], [2.878, 8.213, 9.388], [5.746, 5.693, 6.843], [6.382, 3.211, 11.158], [9.728, 3.36, 6.024], [9.414, 9.706, 10.482], [3.273, 9.489, 19.206], [7.892, 8.933, 8.38], [1.086, 2.306, 12.179], [4.562, 0.267, 6.452], [6.863, 2.815, 7.518], [5.039, 7.111, 10.975], [2.613, 3.624, 10.539], [7.169, 1.915, 11.7], [6.315, 7.303, 9.972], [1.737, 2.535, 6.119], [1.404, 1.349, 7.195], [3.181, 6.99, 6.698], [0.192, 7.0, 9.321], [0.522, 5.616, 8.527], [4.098, 9.515, 7.319], [9.747, 9.719, 12.081], [4.333, 9.425, 14.015], [2.936, 9.624, 8.471], [5.341, 8.984, 8.208], [10.031, 4.957, 6.149], [10.42, 4.126, 10.839], [1.696, 6.51, 6.297], [1.09, 3.014, 10.738], [3.945, 8.26, 10.608], [0.936, 6.212, 13.498], [3.284, 7.019, 8.333], [5.412, 4.876, 8.204], [1.553, 0.995, 12.956], [0.661, 1.896, 9.63], [4.295, 5.688, 10.808], [1.871, 3.975, 6.887], [5.068, 3.588, 12.036], [6.883, 3.196, 5.923], [1.955, 5.077, 14.093], [3.704, 4.365, 11.538], [3.531, 8.483, 6.196], [2.894, 4.67, 12.866], [0.426, 2.668, 5.163], [4.325, 0.557, 14.03], [5.512, 3.273, 8.318], [0.095, 1.511, 8.15], [9.424, 6.588, 10.259], [10.286, 8.273, 8.387], [1.245, 3.782, 14.734], [8.96, 5.703, 12.81], [6.562, 4.777, 5.794], [5.915, 0.999, 13.767], [8.642, 0.168, 12.86], [9.296, 9.47, 8.873], [9.449, 0.382, 8.053], [4.343, 6.039, 6.118], [8.344, 2.953, 5.316], [7.072, 0.602, 12.611], [5.655, 2.74, 9.795], [5.522, 7.225, 12.543], [0.892, 5.282, 6.989], [4.426, 1.811, 6.076], [4.299, 2.592, 7.499], [5.72, 2.302, 5.228], [6.831, 1.518, 24.389], [-0.173, 2.634, 20.642], [1.578, 0.375, 24.808], [-0.164, 7.966, 20.74], [3.33, 1.525, 24.388], [5.074, 9.177, 21.051], [8.582, 0.027, 19.59], [1.575, 5.628, 24.816], [-0.172, 2.778, 22.81], [8.578, 8.068, 24.758], [6.784, 6.387, 19.125], [-0.342, 1.259, 19.118], [3.43, 2.572, 20.697], [5.083, 0.374, 24.812], [3.345, 4.002, 19.297], [1.58, 3.87, 21.175], [3.991, 1.486, 18.526], [6.801, 2.492, 20.715], [8.588, 1.398, 21.061], [-0.174, 5.304, 23.002], [3.326, 6.778, 24.386], [1.435, 0.026, 19.076], [8.579, 9.436, 23.279], [5.073, 5.285, 19.497], [6.853, 7.743, 20.661], [5.059, 3.917, 21.196], [8.383, 5.04, 19.285], [9.271, 6.435, 17.84], [8.576, 5.626, 24.819], [-0.173, 1.521, 24.389], [5.079, 9.439, 23.283], [5.054, 1.337, 20.81], [5.078, 5.63, 24.815], [1.562, 9.217, 21.134], [3.421, 7.974, 16.772], [1.747, 1.442, 20.457], [6.83, 0.053, 22.991], [5.077, 2.817, 24.763], [8.579, 2.813, 24.771], [1.577, 9.442, 23.28], [1.575, 8.069, 24.752], [-0.173, 8.03, 22.799], [6.829, 6.775, 24.388], [-0.173, 0.056, 22.993], [8.578, 4.185, 23.296], [6.837, 2.776, 22.81], [5.074, 8.071, 24.758], [-0.159, 9.21, 19.122], [3.329, 8.03, 22.8], [-0.147, 4.19, 19.27], [1.676, 5.14, 19.448], [8.787, 6.662, 20.568], [7.052, 6.419, 16.167], [5.228, -0.098, 19.253], [2.689, 3.164, 16.734], [6.833, 8.025, 22.802], [3.327, 5.303, 23.003], [1.57, 5.782, 17.517], [3.331, 0.056, 22.996], [5.078, 4.191, 23.294], [1.58, 2.816, 24.763], [6.92, 9.167, 19.28], [8.556, 3.911, 21.07], [6.664, 3.903, 19.31], [-0.174, 6.777, 24.385], [7.653, 3.486, 14.703], [3.321, 7.997, 20.632], [8.577, 0.37, 24.809], [8.614, 9.191, 21.177], [6.83, 5.302, 23.002], [1.575, 4.189, 23.292], [3.33, 2.778, 22.806], [1.551, 0.863, 17.186], [2.944, 5.812, 15.144], [7.79, 0.98, 16.072], [8.229, 8.993, 16.969], [5.788, 8.725, 13.365], [4.077, 2.095, 16.909], [3.226, 6.306, 16.912], [1.19, 2.216, 15.958], [1.038, 1.079, 14.496], [8.48, 7.218, 16.492], [3.817, 1.19, 15.414], [6.972, 1.18, 19.092], [1.38, 6.692, 20.65], [9.55, 7.08, 15.018], [8.192, 3.94, 17.359], [9.748, 8.22, 12.692], [0.769, 10.245, 12.294], [5.059, 6.698, 20.957], [9.044, 5.126, 11.168], [10.128, 2.576, 16.466], [3.358, 6.578, 19.135], [3.184, 0.944, 12.926], [7.484, 4.386, 10.88], [6.918, 8.893, 14.731], [5.656, 2.852, 16.601], [7.451, 2.825, 16.234], [5.508, 10.181, 17.133], [6.909, 9.94, 16.2]]}, "run_times": ["melt and quench of 2 cells with the learned potential PET-MAD, 64 runs (172 atoms): 2,213 to 8,244 s each on 4 vCPUs (AMD EPYC, Intel Xeon).", "r²SCAN relaxation, 128 runs (172 atoms): 115 to 1,035 s each on 16 vCPUs (AMD EPYC, Intel Xeon).", "HSE06 single point, 4 runs (172 atoms): 483 to 725 s each on 16 vCPUs (AMD EPYC, Intel Xeon)."]}